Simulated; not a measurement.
{"formula": "CrSi2", "space_group": "P6_222", "property": "relaxed structure and ground state", "method": {"name": "PBE0", "program": "dft", "in_general": "The crystal is relaxed with density functional theory in a plane-wave PAW code, using PBE0, a hybrid functional with a quarter of exact exchange, with spin. DFT starts from a learned potential's guess (PET-MAD or PET-OMat) where that lies near the starting structure, and from the starting structure too where the guess goes far. A few collinear magnetic orders are tried wherever a moment survives, and the relaxation keeps the starting symmetry unless such an order lowers it. All this is at 0 K, for perfectly ordered crystals, without zero-point energy, spin–orbit coupling, a Hubbard U or long-range dispersion forces. Here r²SCAN relaxes each crystal first and searches its magnetic orders. PBE0 then relaxes it again on a coarser k-mesh, and its energy is corrected to the usual mesh by the change that r²SCAN shows between the two. In HSE06, where we tested it, that leaves an error of about 2 meV per atom in an insulator, and up to 20 in a metal. Where both functionals give a crystal no moments and a gap of over 0.15 eV, and r²SCAN shows that the coarser mesh displaces its structure, that is corrected in the same way.", "caveats": ["PBE0 is meant for wide gaps. In our tests, those that it put under 5 eV were 0.5 eV too wide on average, though ZnO's and AgCl's were a little too narrow."]}, "values": {"volume_Å3_per_atom": 11.41, "density_g_per_cm3": 5.25, "formation_energy_eV_per_atom": -0.075, "band_gap_eV": 2.07, "least_direct_gap_eV": 2.33, "magnetic_order": "none"}, "structure": {"cell": {"a": 4.346, "c": 6.276}, "sites": [["Cr", "3c", 0.5, 0, 0], ["Si", "6i", 0.1661, 0.3322, 0]], "relaxed_in": "PBE0", "starting_structure": "a measured one from the Crystallography Open Database", "before_relaxation": {"space_group": "P6_222", "cell": {"a": 4.422, "c": 6.351}, "sites": [["Cr", "3c", 0.5, 0, 0], ["Si", "6i", 0.1667, 0.3334, 0]]}}, "measured": ["Measured at an unlisted temperature: a = 4.422 Å and c = 6.351 Å (Arkiv foer Kemi, Mineralogi och Geologi, A 11, 1, 1934; COD 1010033). Cells that old were often given in kX units, and so may be 0.2% too short. The relaxed volume is 4.5% smaller. In the measured cell, the relaxed fractional coordinates put every atom within 0.01 Å of its measured place."], "notes_on_the_results": {"notes": ["Relaxed CrSi₂: space group P6_222, 9 atoms in the primitive cell, 11.41 Å³ per atom, 5.25 g/cm³", "Neighbours: Cr has 10 Si (4 at 2.44 and 6 at 2.51 Å) and 4 Cr at 3.02 Å. Si has 5 Si (2 at 2.44, 1 at 2.50 and 2 at 2.51 Å) and 5 Cr (2 at 2.44 and 3 at 2.51 Å).", "Formation energy: −0.075 eV per atom, from antiferromagnetic bcc Cr (space group Im-3m) and Si (space group Fd-3m).", "Magnetism: no moments. No lower state with moments came from a search in r²SCAN, or from a start with high spins in PBE0.", "r²SCAN had relaxed the crystal to 11.58 Å³ per atom.", "Band gap (PBE0): 2.07 eV, indirect, from L to M. The least direct gap is 2.33 eV, at L. On this structure r²SCAN's gap is 0.58 eV, and its least direct gap is 0.80 eV. PBE0 is meant for wide gaps. In our tests, those that it put under 5 eV were 0.5 eV too wide on average, though ZnO's and AgCl's were a little too narrow."]}, "run_times": {"this_calculation": ["r²SCAN single point, 5 runs (9 atoms): from 3 s (100 k-points) to 8 s (486 k-points) on 4 vCPUs (AMD EPYC), summing to 31 s.", "r²SCAN relaxation (9 atoms, 245 k-points, 5 steps): 6 s on 4 vCPUs (AMD EPYC).", "PBE0 single point, 3 runs (9 atoms): from 12 s (100 k-points) to 16 s (100 k-points, spin-polarised) on 16 vCPUs (AMD EPYC), summing to 43 s.", "PBE0 single point (9 atoms, 100 k-points, spin-polarised): 70 s on 16 vCPUs (AMD EPYC).", "PBE0 relaxation (9 atoms, 100 k-points, 5 steps): 17 s on 16 vCPUs (AMD EPYC).", "r²SCAN single point with band energies, 3 runs (9 atoms, 245 k-points): from 5 s (bands at 20 k-points) to 9 s (bands at 109 k-points) on 4 vCPUs (AMD EPYC), summing to 19 s.", "PBE0 single point with band energies (9 atoms, 180 k-points, bands at 2 k-points): 44 s on 16 vCPUs (Intel Xeon).", "Together these used 50 vCPU-minutes."]}}